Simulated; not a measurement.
{"material": "amorphous Zn₅₈Sn₂₄Mg₁₈ oxide", "nominal_atomic_percent": {"Mg": 8.04, "O": 55.36, "Sn": 10.71, "Zn": 25.89}, "how_its_cells_were_made": "The learned potential PET-MAD-S 1.6 cooled 6 melts of about 100 atoms (starting temperature 3200 to 3700 K) at 71 to 81 K/ps, with its pressure corrected to DFT's, to 45% of their starting temperature, and then to 300 K in a few ps. VASP, in r²SCAN+rVV10 without spin, then relaxed each glass's atoms and volume at 0 K. Springs kept the hot anions from pairing. So fast a quench leaves more disorder than a real glass has, and the composition may really crystallise or unmix.", "cells": 6, "density": {"method": "The volume that VASP's r²SCAN+rVV10 gave after the learned potential's quench.", "known_error": "It was 4% from the measured density (root mean square) in 45 oxide glasses and dense films.", "g_per_cm3": 5.54}, "thermal_conductivity": {"method": "Calculated by the harmonic theory of Allen and Feldman, in r²SCAN+rVV10 without spin, by our plane-wave PAW DFT code. That relaxed each cell's atoms again at its volume, to 0.003 eV/Å, and found its force constants by perturbation theory, at 500 eV and Γ. They were interpolated to 4×4×4 wavevectors, with the long-ranged forces of the Born charges. A mode's diffusivity sums its couplings to the others by the heat flux, and we gave that sum's delta function a Gaussian's standard deviation of 1 to 1.1 meV, which is four spacings of the lower half of the modes. The modes have Bose–Einstein statistics, and the structure is frozen at every temperature. Anharmonicity, the long free paths of sound waves, any electrons' heat and a film's interfaces are left out.", "known_error": "It usually reads low, and it failed its check on films. For about 55 bulk oxide glasses at room temperature, it gave a median 0.8 of the measured value, and 0.65 to 1.1 for eight in ten. About a quarter of those were measured as diffusivities, which we multiplied by our own heat capacities. For 19 oxide and nitride films the median was 0.8 too, but that range was 0.5 to 1.6, and it predicted the changes between one laboratory's films no better than assuming none. In–Zn and In–Ga–Zn oxides read 0.45 to 0.75, and no oxide of Hf or Zr could be checked. Other temperatures are nearly unchecked, and the cold values can be much lower still, as Si₃N₄'s was at 100 K.", "numerical_tests": "In tests on three to fourteen oxide cells each, other k-points, a higher cutoff or HSE06 moved the value at 300 K by under 2%. Twice the atoms moved Al₂O₃'s by 2%, and SiO₂'s by −1 ± 8%. VASP's force constants, with our own sum, agreed within 3% in two cells.", "cautions": ["Some of these results are doubtful; see the notes after them."], "at_300_k_w_per_m_k": 0.8, "its_standard_error_over_the_cells": 0.03, "by_cell_at_300_k_w_per_m_k": {"1": 0.721, "2": 0.872, "3": 0.802, "4": 0.842, "5": 0.731, "6": 0.832}, "thermal_diffusivity_at_300_k_mm2_per_s": 0.299, "by_temperature_w_per_m_k": {"100 K": 0.442, "150 K": 0.585, "200 K": 0.685, "250 K": 0.753, "300 K": 0.8, "400 K": 0.857, "500 K": 0.887, "600 K": 0.905}, "notes_on_the_results": {"cautions": ["In cells 4 and 6, the Bragg reflections are near or over our limit for a glass, so there may be some crystalline order."]}}, "minimum_thermal_conductivity": {"method": "Cahill and Pohl's formula, for comparison, with the speeds of sound from Voigt's averages of VASP's r²SCAN+rVV10 elastic constants. For those a learned potential proposed how the ions follow a strain.", "known_error": "For about 75 oxides and nitrides, the value at 300 K was a median 1.0 times the measured one, and 0.7 to 1.6 for eight in ten. Such cells' Young's moduli average about a fifth under the measured ones, so the speeds are probably a tenth low.", "longitudinal_and_transverse_speeds_km_per_s": [5.23, 2.69], "at_300_k_w_per_m_k": 0.99, "at_high_temperature_w_per_m_k": 1.1}, "thermodynamics": {"method": "Our harmonic sums over the same r²SCAN+rVV10 modes of our DFT code, at constant volume.", "known_error": "They weren't checked against measurements. They leave out anharmonicity, expansion, the glass transition and the configurational entropy.", "heat_capacity_j_per_g_k": {"100 K": 0.211, "150 K": 0.31, "200 K": 0.387, "250 K": 0.442, "300 K": 0.482, "400 K": 0.531, "500 K": 0.558, "600 K": 0.575}, "vibrational_entropy_at_300_k_j_per_k_and_mole_of_atoms": 21.3, "zero_point_energy_mev_per_atom": 62.8}, "vibrations": {"method": "Our sums over the same harmonic r²SCAN+rVV10 modes and Allen–Feldman diffusivities of our DFT code, with the cells pooled. A participation ratio is 1 where all atoms share a mode's energy equally.", "known_error": "They weren't checked against measurements. In four cells of various glasses, VASP's wavenumbers agreed within about 5 cm⁻¹ (root mean square). So small a cell describes the lowest band poorly, and overstates a localised mode's participation ratio.", "columns": ["per cent of the modes", "their mean diffusivity in mm²/s", "per cent of the conductivity at 300 K", "their mean participation ratio at Γ", "per cent of the infrared intensity at Γ, by the Born charges of every cell"], "by_wavenumber_per_cm": {"0 to 50": [1.5, 0.936, 6.0, 0.16, 0.3], "50 to 100": [8.7, 0.448, 16.4, 0.26, 1.0], "100 to 150": [12.1, 0.387, 19.3, 0.31, 2.2], "150 to 200": [9.8, 0.354, 14.0, 0.37, 3.0], "200 to 250": [8.1, 0.29, 9.2, 0.38, 4.5], "250 to 300": [7.1, 0.215, 5.6, 0.35, 6.2], "300 to 350": [7.1, 0.2, 5.0, 0.31, 10.8], "350 to 400": [7.4, 0.209, 5.1, 0.29, 16.2], "400 to 450": [7.0, 0.229, 4.9, 0.29, 15.8], "450 to 500": [6.7, 0.238, 4.5, 0.28, 13.9], "500 to 550": [6.5, 0.225, 3.8, 0.25, 8.9], "550 to 600": [5.9, 0.208, 2.9, 0.24, 5.9], "600 to 650": [5.5, 0.177, 2.1, 0.19, 6.0], "650 to 700": [3.9, 0.14, 1.0, 0.12, 3.1], "700 to 750": [1.9, 0.054, 0.2, 0.06, 1.4], "750 to 800": [0.6, 0.016, 0.0, 0.02, 0.6], "800 to 850": [0.1, 0.028, 0.0, 0.02, 0.2]}}, "dielectric_response": {"method": "Perturbation theory in r²SCAN+rVV10 by our DFT code, on a shifted 2×2×2 mesh, with the ions' part from the harmonic modes at Γ. One soft mode can dominate that part in a cell, so these are medians over every cell.", "known_error": "These weren't themselves checked against measurements. In 356 oxide cells both constants were a median 2% above those of a method in VASP, whose static constant erred by about 25% against measured oxides. That one was 1.6 to 1.8 times too high for five of nine films with much La or Zr, and only 0.4 to 0.6 of the four highest measured constants, those of Nb₂O₅, SrTa₂O₆, LaLuO₃ and a bismuth borate.", "electronic_dielectric_constant": 4.04, "static_dielectric_constant": 13.8, "mean_born_charges_e": {"Mg": 2.07, "O": -2.04, "Sn": 3.86, "Zn": 2.1}}, "run_times": ["r²SCAN+rVV10 relaxation, perturbation theory with a field and Allen–Feldman sums in our DFT code, 6 runs (98 to 101 atoms): 577 to 859 s each on 16 vCPUs (AMD EPYC)."]}